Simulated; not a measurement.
{"fragment": "CH3CH(CH3)C(CH3)CH3", "formula": "C6H13", "face": "CsCl-type RuSi(110)", "about": "Part of a network of reactions for the thermal atomic layer deposition of RuSi on itself. The slab was cut from the crystal at rev-vdW-DF2's lattice (a = 2.931 Å), and is 6.3 Å thick, with its lowest 50% of atoms held and Ru and Si outermost. In rev-vdW-DF2 it had the lowest surface energy of 8 endings of 5 low-index faces that aren't polar, each in its smallest cell, at chemical potentials midway between those of the film's equilibria with its two neighbouring solids. In rev-vdW-DF2's tests of this slab with Cl, CO and an adatom, a finer k-mesh than the energies' moved an energy of adsorption by up to 0.03 eV (1.5%), a wider cell (where the site was the same) by 0.02 eV (1.1%), and more held layers by 0.04 eV (2.2%), where the percentages are of those energies' mean size. The film is taken to be this form of the crystal, though it may grow in another, or be amorphous.", "method": "Plane-wave PAW DFT. rev-vdW-DF2 made the structures and vibrations, from starts that learned potentials proposed, and r²SCAN+rVV10, optB88-vdW and RPBE are single points on those structures. optB88-vdW is close kin to rev-vdW-DF2, so their agreement shows little, and RPBE has no dispersion, so it binds large fragments too weakly. A star marks what is adsorbed. Each fragment is alone in its cell on a clean face, where a film that grows is crowded and rough. Energies are electronic, with no zero-point energy unless they say so. The slab is Ru32Si32, with its lowest 32 atoms held, in a cell of 0.97 nm² by 25 Å, with a dipole correction. Its k-mesh is 2×2 shifted for structures and 3×3 for energies, which are extrapolated from a Gaussian smearing of 0.2 eV. Each energy had a search for lower electronic states. rev-vdW-DF2's also tested for a magnet, and the other methods have spin only where it found one. Free molecules and solids were relaxed in rev-vdW-DF2 too, in cells and meshes of their own, and each method has one cutoff for them and the slab. Atoms count as bonded within 1.22 times the sum of their covalent radii plus 0.1 Å, and hollows of different stacking aren't told apart. Wavenumbers are with the slab held still, so by the reduced mass the stretch of a bond to one of its atoms is too low, by up to about half where that atom is much the lighter.", "search": "The learned potential PET-MAD relaxed 112 starts, which were made by docking it at random sites. It then tried 96 changes to the lowest. Another learned potential relaxed 144 more starts. DFT relaxed 5 of the proposed structures.", "known_errors": ["Against 9 binding energies of H, O and small molecules on Ru, Rh and Ir, derived from measurements, the mean absolute error was 0.33 eV (29% of the mean size) in rev-vdW-DF2, 0.49 (43%) in r²SCAN+rVV10, 0.33 (29%) in optB88-vdW and 0.29 (25%) in RPBE. In rev-vdW-DF2, all of them were too strong. RPBE's error is mostly that of NH₃ and two alkanes, which it binds too weakly or not at all. In rev-vdW-DF2, 7 differences between them of over 0.2 eV (0.61 on average) were 25% off, and 100% had the right sign. So rev-vdW-DF2 missed our pass mark (0.2 eV and 25%, with differences under 50% off and 85% right in sign). Trends between faces are barely tested. No measured case had a halogen, a precursor or a large ligand, or was on Mo or a compound.", "A random 75 early fragments were searched again, about three times as hard and from another seed. In rev-vdW-DF2 that found a state over 0.1 eV lower (3% of a mean formation energy) in 6 of them, by at most 0.8 eV. The larger ones among them had had about 50 to 65 starts on PET-MAD, where later ones have 112."], "formation_energy_eV": {"reaction": "6 CH4(g) → CH3CH(CH3)C(CH3)CH3* + 5.5 H2(g)", "rev-vdW-DF2": 3.48, "r²SCAN+rVV10": 3.89, "optB88-vdW": 3.32, "RPBE": 5.7, "range": "2.38 eV, 58% of their mean size (0.57 eV without RPBE)", "signs": "agree"}, "in_rev-vdW-DF2": {"bonded": "C to 1 Si", "bonds_to_the_slab_Å": {"C5–Si(s)": [2.01]}, "own_bonds_Å": {"C1–C5": 1.54, "C5–C6": 1.54, "C5–C10": 1.55, "C10–C12": 1.52, "C10–C16": 1.53}, "bader_charge_e": -0.52, "bader_charges_e": {"C1": 0.01, "C5": -0.5, "C6": 0.01, "C10": 0.07, "C12": 0.01, "C16": 0.01}, "work_function_eV": {"clean": 5.14, "with_it": 4.28}, "largest_move_of_a_slab_atom_Å": 0.67, "poses_and_their_eV_above_it_on_the_structures_mesh": [["C to 1 Si", 0.0], ["C to 1 Si", 0.05], ["C to 1 Si", 0.08], ["C to 1 Ru", 0.23], ["C to 1 Ru; H to 1 Ru", 0.35]], "structure_Å": "C1 0.00 0.00 3.11; H2 -0.91 -0.54 2.81; H3 0.86 -0.55 2.68; H4 0.09 -0.06 4.21; C5 0.02 1.47 2.68; C6 1.37 2.06 3.11; H7 2.21 1.48 2.69; H8 1.52 3.10 2.80; H9 1.46 2.01 4.21; C10 -1.14 2.25 3.36; H11 -0.96 2.11 4.45; C12 -2.53 1.68 3.08; H13 -2.78 1.78 1.99; H14 -3.31 2.25 3.60; H15 -2.63 0.62 3.33; C16 -1.12 3.75 3.11; H17 -1.22 3.97 2.01; H18 -1.98 4.25 3.58; H19 -0.20 4.24 3.45; Si(s) -0.04 1.51 0.67"}, "run_times": ["a search for a fragment's poses with the learned potential PET-MAD (83 atoms): 340 s on 16 vCPUs (Intel Xeon).", "relaxations with a learned potential, and not DFT (83 atoms): 22 s on one shared H100.", "rev-vdW-DF2 relaxation of a slab, 6 runs (64 to 83 atoms): 22 to 562 s each on 16 vCPUs (AMD EPYC, Intel Xeon).", "rev-vdW-DF2 single point on a slab, with a search for lower electronic states, 3 runs (64 to 83 atoms): 13 to 230 s each on 16 vCPUs (AMD EPYC).", "r²SCAN+rVV10 single point on a slab, with a search for lower electronic states, 2 runs (64 to 83 atoms): 79 to 434 s each on 16 vCPUs (AMD EPYC, Intel Xeon).", "optB88-vdW single point on a slab, with a search for lower electronic states, 2 runs (64 to 83 atoms): 22 to 77 s each on 16 vCPUs (AMD EPYC, Intel Xeon).", "RPBE single point on a slab, with a search for lower electronic states, 2 runs (64 to 83 atoms): 19 to 32 s each on 16 vCPUs (AMD EPYC).", "rev-vdW-DF2 force constants of an adsorbate by finite differences in the DFT code, 4 runs (83 atoms): 248 to 475 s each on 16 vCPUs (AMD EPYC, Intel Xeon)."]}